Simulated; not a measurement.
{"material": "amorphous Ge₄₇Sb₁₅Se₃₈", "family": "selector and phase-change alloys", "design": {"base": "Ge", "second": "Se", "second_percent": 38, "third": "Sb", "third_percent": 15, "fourth": null, "fourth_percent": 0}, "nominal_atomic_percent": {"Ge": 47.0, "Sb": 15.0, "Se": 38.0}, "method": "One cell of this glass, which learned potentials quenched from the melt and DFT then relaxed. One cell's values scatter about the glass's. The melts were cooled under a load, which was chosen to bring six trial glasses near their measured densities. So fast a quench leaves more disorder than a real glass has, and the composition may really crystallise or unmix. The cells were relaxed in r²SCAN+rVV10 at one k-point, without spin, first by VASP and then more tightly by our DFT code, which moved this cell's atoms by up to 0.67 Å. The density, the neighbours, the spectrum and HSE06's levels are our DFT code's, of the cells as it left them. The moduli, the formation energy and any dielectric constant are VASP's, of the cells as VASP had left them. A cell counts as relaxed if no force is over 0.15 eV/Å. A learned potential proposes how the ions follow a strain or a field, and directions in which it slides are pinned. That can leave one cell's modulus a fifth too high. The moduli are Voigt's averages, an upper bound. Neighbours are counted within 0.4 Å of the sum of their covalent radii but not across four-membered rings, and their means are over the atoms. The mean bond length averages each kind of bond's median. The formation energy is from the elements' crystals and molecules, whose runs had their own cutoff and k-meshes, with no correction. The electrons' responses are plain r²SCAN's. The spectrum is our DFT code's, of independent electrons on a 2×2×2 mesh, with the empty bands raised by HSE06's shift. Tauc's line is fitted where α is 100,000 to 400,000 per cm. The index is at 1550 nm, from that spectrum alone. The index leaves out the defects' absorption, below the Tauc gap or under 0.25 eV in r²SCAN. A nearly gapless cell's index can be a fifth from the others'. In plain r²SCAN this cell's gap is 0.55 eV at Γ, but 0.29 eV on the spectrum's mesh, so a gap at Γ overstates its band gap.", "check_against_measurements": {"summary": "Against measurements on chalcogenide films and glasses, this method's mean error, and its root-mean-square error in a change, were: density 3% low and 4% (32 cases, and 1 with no value); Young's modulus 14% low and 20% (32 cases); index 7% high and 11% (18 cases); dielectric constant κ 4% high and 24% (8 cases, and 2 with no value); Tauc gap 22% low and 29% (27 cases). Over amorphous materials of all sorts, they were 1% high and 2% for 50 bond lengths, and 1% high and 13% for 53 coordination numbers. Between like materials the Tauc gap did no better than predicting no change. There were too few cases to judge dielectric constant κ. No formation energy or thermal conductivity was compared. The check didn't have our DFT code's relaxation, spectra and levels, so the errors with those are untested.", "properties": {"density": {"bar": "met", "least_change_taken_as_resolved": "10%"}, "Young's modulus": {"bar": "missed, with an error in a change of 20%, against a bar of 13% and 44% for predicting no change", "least_change_taken_as_resolved": "22%"}, "refractive index": {"bar": "missed, with an error in a change of 11%, against a bar of 3.5% and 22% for predicting no change", "least_change_taken_as_resolved": "13%"}, "mean bond length": {"bar": "missed, with an error in a change of 2.7% among films, against a bar of 2% and 22% for predicting no change", "least_change_taken_as_resolved": "4%"}, "mean coordination number": {"bar": "missed, with an error in a change of 13% (15% among films), against a bar of 10% and 69% for predicting no change", "least_change_taken_as_resolved": "17%"}}, "failed": {"Tauc gap, between like materials": "an error in a change of 29%, against a bar of 9% and 24% for predicting no change"}}, "atoms_in_the_cell": {"Ge": 48, "Sb": 16, "Se": 39}, "density_g_per_cm3": 5.087, "youngs_modulus_gpa": null, "mean_coordination": 3.165, "mean_bond_length_angstrom": 2.536, "formation_energy_ev_per_atom": -0.03, "refractive_index": 4.312, "tauc_gap_ev": null, "bulk_modulus_gpa": null, "shear_modulus_gpa": null, "hse06_gap_between_levels_at_gamma_ev": 0.787, "failures": ["It gave no response to a field. As VASP had left it, its gap in r²SCAN is under 0.25 eV, which is too narrow for a finite field."], "structure_from_the_learned_potential": {"cubic_cell_side_angstrom": 14.064, "positions_angstrom": {"Ge": [[0.462, 13.918, 1.928], [10.611, 12.586, 13.361], [1.048, 6.37, 9.603], [1.626, 8.071, 0.059], [6.432, 6.367, 3.013], [0.406, 10.229, 13.978], [13.066, 9.884, 3.238], [5.669, 11.874, 1.748], [2.367, 11.673, 13.357], [0.13, 6.883, 5.994], [1.277, 4.164, 8.468], [11.659, 7.974, 0.409], [8.992, 10.445, 9.82], [7.679, 0.687, 2.374], [1.362, 9.748, 8.348], [8.751, 0.065, 4.537], [8.251, 2.915, 1.483], [10.68, 6.781, 3.679], [2.483, 0.874, 11.968], [10.787, 1.556, 4.766], [10.344, 4.684, 10.686], [7.573, 4.218, 3.45], [10.67, 7.165, 10.222], [5.078, 6.342, 0.916], [9.951, 10.529, 12.084], [13.112, 3.577, 7.56], [4.6, 10.7, 13.908], [7.083, 3.604, 13.435], [5.379, 6.295, 11.047], [5.585, 10.65, 3.869], [0.788, 12.103, 5.538], [6.496, 11.047, 12.362], [0.976, 2.494, 2.2], [12.821, 7.205, 8.943], [11.468, 8.632, 12.085], [4.775, 8.357, 9.481], [3.938, 8.512, 0.868], [1.941, 7.191, 11.818], [7.651, 11.096, 5.756], [5.415, 4.633, 6.336], [2.305, 0.559, 7.877], [0.953, 4.287, 0.46], [6.388, 4.442, 9.798], [3.498, 4.485, 0.282], [2.97, 4.108, 6.655], [13.06, 7.482, 3.847], [13.513, 11.862, 10.753], [11.572, 2.915, 9.356]], "Sb": [[13.399, 1.738, 5.604], [5.044, 0.324, 2.5], [5.051, 0.73, 10.57], [10.021, 4.243, 4.506], [8.707, 13.997, 9.388], [9.567, 6.579, 1.266], [13.876, 4.071, 12.083], [13.894, 6.633, 1.403], [4.709, 13.025, 5.016], [8.24, 12.462, 1.17], [7.891, 8.606, 2.763], [2.228, 5.304, 4.33], [8.203, 3.02, 11.044], [12.623, 0.733, 10.525], [10.839, 3.511, 1.794], [3.403, 9.059, 3.441]], "Se": [[6.744, 6.081, 13.196], [12.128, 5.694, 6.937], [9.836, 1.894, 8.026], [1.404, 1.989, 9.616], [11.366, 0.976, 2.474], [1.138, 10.572, 2.31], [6.603, 10.942, 9.949], [12.623, 11.596, 4.879], [2.613, 7.474, 8.102], [13.576, 9.205, 11.142], [2.523, 13.795, 0.445], [9.085, 8.269, 8.813], [2.76, 1.851, 5.922], [1.97, 12.528, 11.103], [0.321, 13.286, 7.59], [4.91, 2.587, 13.64], [13.783, 3.765, 3.919], [11.354, 10.118, 1.58], [7.07, 5.542, 7.771], [3.245, 3.266, 2.848], [8.11, 9.469, 13.165], [9.297, 11.832, 4.052], [4.19, 13.363, 8.534], [2.298, 10.412, 6.157], [10.227, 0.312, 11.573], [3.377, 5.189, 11.8], [13.043, 12.541, 13.103], [6.262, 2.892, 4.944], [13.224, 8.895, 7.262], [1.921, 13.504, 4.009], [13.467, 1.611, 12.798], [7.114, 13.589, 6.27], [3.242, 9.121, 11.244], [4.782, 2.855, 9.075], [10.005, 11.987, 8.302], [4.824, 6.526, 4.827], [11.496, 4.866, 12.781], [9.181, 8.147, 4.975], [7.24, 13.253, 12.868]]}}, "structure_relaxed_by_dft": {"cubic_cell_side_angstrom": 14.06, "positions_angstrom": {"Ge": [[0.044, 0.039, 1.921], [10.843, 12.703, 13.318], [1.109, 6.408, 9.544], [1.397, 8.081, 14.033], [6.406, 6.362, 2.925], [0.31, 10.404, 0.042], [13.0, 9.948, 3.328], [5.656, 11.671, 1.779], [2.415, 11.576, 13.398], [14.057, 6.838, 6.013], [1.293, 4.262, 8.397], [11.527, 8.134, 0.48], [8.952, 10.52, 9.87], [7.681, 0.584, 2.406], [1.376, 9.81, 8.231], [8.856, 0.232, 4.61], [8.265, 2.887, 1.501], [10.462, 6.959, 3.771], [2.41, 0.302, 11.637], [10.988, 1.588, 4.623], [10.424, 4.712, 10.682], [7.558, 4.229, 3.44], [10.578, 7.188, 10.254], [4.976, 6.13, 0.873], [9.91, 10.663, 12.119], [13.115, 3.728, 7.574], [4.575, 10.52, 13.947], [7.214, 3.626, 13.409], [5.374, 6.125, 10.975], [5.21, 10.253, 3.714], [0.751, 12.246, 5.489], [6.462, 11.005, 12.397], [0.899, 2.517, 1.999], [12.874, 7.371, 9.156], [11.306, 8.689, 12.133], [4.842, 8.266, 9.491], [3.748, 8.269, 0.781], [2.003, 6.988, 11.823], [7.394, 11.775, 6.254], [5.353, 4.62, 6.29], [2.272, 0.696, 7.977], [1.144, 4.527, 0.515], [6.466, 4.324, 9.723], [3.608, 4.083, 0.284], [2.909, 4.142, 6.574], [12.923, 7.547, 3.866], [13.84, 11.491, 10.3], [11.737, 2.962, 9.457]], "Sb": [[13.471, 1.833, 5.676], [5.064, 0.056, 2.688], [5.058, 0.593, 10.572], [10.022, 4.309, 4.466], [8.804, 0.047, 9.173], [9.503, 6.606, 1.307], [13.94, 4.183, 12.175], [13.592, 6.681, 1.383], [4.994, 12.496, 5.117], [8.267, 12.25, 1.294], [7.502, 8.844, 3.027], [2.221, 5.159, 4.126], [8.33, 3.045, 11.051], [12.712, 0.729, 10.662], [10.767, 3.901, 1.69], [3.028, 8.693, 3.32]], "Se": [[6.697, 6.096, 13.153], [12.013, 5.768, 6.968], [10.096, 1.977, 7.978], [1.52, 2.209, 9.696], [11.652, 0.867, 2.44], [1.18, 10.537, 2.393], [6.574, 11.065, 9.968], [12.556, 11.637, 4.979], [2.68, 7.558, 8.053], [13.482, 9.027, 11.129], [2.732, 13.86, 0.0], [8.919, 8.285, 8.93], [2.751, 1.861, 5.958], [2.314, 11.893, 10.992], [0.305, 13.392, 7.604], [5.175, 2.384, 13.505], [13.817, 3.777, 3.877], [11.247, 10.246, 1.705], [7.026, 5.54, 7.708], [3.227, 3.053, 2.809], [8.103, 9.451, 13.175], [9.171, 11.926, 4.438], [4.136, 13.385, 8.469], [2.243, 10.468, 6.029], [10.304, 0.456, 11.639], [3.413, 4.985, 11.765], [13.189, 12.467, 12.492], [6.177, 2.908, 4.871], [13.225, 8.899, 7.301], [1.604, 13.757, 3.882], [13.638, 1.769, 12.866], [7.49, 0.231, 6.641], [3.366, 8.871, 11.335], [4.973, 2.679, 8.941], [10.163, 11.987, 8.408], [4.81, 6.479, 4.776], [11.554, 5.064, 12.782], [8.936, 8.241, 5.122], [7.265, 13.178, 13.031]]}}, "structure_as_vasp_had_left_it": {"cubic_cell_side_angstrom": 14.064, "positions_angstrom": {"Ge": [[0.469, 14.018, 1.82], [10.685, 12.729, 13.272], [1.085, 6.426, 9.586], [1.459, 8.039, 0.028], [6.408, 6.325, 2.951], [0.307, 10.303, 0.033], [13.016, 9.992, 3.305], [5.626, 11.703, 1.851], [2.373, 11.544, 13.434], [0.065, 6.893, 5.982], [1.249, 4.28, 8.402], [11.503, 8.175, 0.494], [8.844, 10.422, 9.819], [7.707, 0.551, 2.333], [1.404, 9.836, 8.287], [8.83, 0.152, 4.535], [8.292, 2.865, 1.52], [10.528, 6.878, 3.789], [2.268, 0.43, 11.79], [10.87, 1.677, 4.628], [10.467, 4.643, 10.735], [7.56, 4.19, 3.452], [10.596, 7.121, 10.243], [5.011, 6.175, 0.879], [9.872, 10.634, 12.064], [13.103, 3.684, 7.511], [4.562, 10.545, 14.015], [7.257, 3.65, 13.442], [5.437, 6.178, 10.996], [5.438, 10.336, 3.882], [0.852, 12.271, 5.464], [6.387, 10.999, 12.384], [1.023, 2.529, 2.018], [12.885, 7.423, 9.143], [11.284, 8.659, 12.125], [4.862, 8.291, 9.479], [3.786, 8.313, 0.884], [2.041, 7.048, 11.833], [7.936, 11.387, 6.308], [5.443, 4.558, 6.373], [2.25, 0.726, 7.963], [1.15, 4.518, 0.497], [6.514, 4.357, 9.744], [3.623, 4.158, 0.273], [2.939, 4.211, 6.632], [12.953, 7.589, 3.861], [13.703, 11.646, 10.49], [11.634, 2.897, 9.321]], "Sb": [[13.451, 1.814, 5.562], [5.07, 0.154, 2.595], [4.975, 0.673, 10.667], [9.931, 4.333, 4.674], [8.583, 0.056, 9.137], [9.494, 6.668, 1.337], [13.867, 4.182, 12.21], [13.588, 6.683, 1.377], [4.885, 12.768, 5.12], [8.206, 12.226, 1.19], [7.676, 8.725, 2.925], [2.286, 5.268, 4.177], [8.332, 3.024, 11.083], [12.744, 0.73, 10.55], [10.844, 3.684, 1.844], [3.142, 8.816, 3.446]], "Se": [[6.754, 6.126, 13.183], [12.083, 5.783, 6.928], [9.877, 1.961, 7.9], [1.487, 2.225, 9.694], [11.499, 1.06, 2.369], [1.186, 10.548, 2.374], [6.47, 11.009, 9.947], [12.651, 11.745, 4.918], [2.657, 7.564, 8.074], [13.459, 9.07, 11.143], [2.643, 13.828, 0.219], [8.85, 8.139, 8.962], [2.704, 1.937, 5.96], [2.194, 12.03, 11.057], [0.308, 13.405, 7.559], [5.181, 2.452, 13.481], [13.862, 3.783, 3.823], [11.278, 10.331, 1.671], [7.196, 5.494, 7.727], [3.322, 3.183, 2.799], [8.043, 9.433, 13.105], [9.379, 11.872, 4.351], [4.1, 13.437, 8.542], [2.336, 10.519, 6.093], [10.28, 0.286, 11.358], [3.445, 5.042, 11.745], [13.093, 12.489, 12.718], [6.187, 2.841, 4.874], [13.258, 8.945, 7.282], [1.943, 13.684, 3.891], [13.467, 1.754, 12.858], [7.152, 13.848, 6.34], [3.383, 8.945, 11.316], [4.985, 2.72, 8.963], [9.841, 11.974, 8.168], [4.871, 6.47, 4.844], [11.468, 4.945, 12.925], [8.949, 8.176, 5.127], [7.218, 13.181, 12.978]]}}, "notes_on_the_results": {"why_null": "Values of tauc_gap_ev that aren't known to be sound are left out. Values of youngs_modulus_gpa, bulk_modulus_gpa and shear_modulus_gpa that aren't known to be sound are left out."}, "run_times": ["melt and quench on a learned NEP in LAMMPS, and an anneal on PET-MAD-S 1.6, 6 runs (97 to 103 atoms): 1,247 to 1,454 s each on 4 vCPUs (AMD EPYC).", "r²SCAN+rVV10 relaxation in our DFT code, 6 runs (97 to 103 atoms): 57 to 537 s each on 8 vCPUs (AMD EPYC, Intel Xeon).", "r²SCAN optical spectrum and HSE06 levels in our DFT code, 6 runs (97 to 103 atoms): 133 to 351 s each on 16 vCPUs (AMD EPYC, Intel Xeon)."]}